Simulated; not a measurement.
{"formula": "Pt4Sn12Bi", "space_group": "Im-3", "property": "orbital make-up of the electronic states", "method": {"name": "r²SCAN, with Löwdin's projections of the states", "program": "our DFT code", "known_error": "In our tests on 61 crystals, our DFT code and VASP agreed within 0.05 eV on a centre and 1 point on a share nine times in ten, but another choice of orbitals often changes a share by 10 to 60% of itself, and typically moves a centre by 0.1 eV, or by 0.3 for an early metal's d and 0.7 for a metal's p."}, "notes": ["Our DFT code projects the states on free atoms' orbitals, made orthogonal by Löwdin's method, and our own script averages over energy, so counts and shares are approximate.", "A shell's centre is the mean energy of the middle 80% of its filled states, over all its element's atoms, and its marks are the means around their 10% and 90% points. Its count includes its share of the bonds, so a formally empty shell has one too.", "Energies are from the Fermi level, and states are counted down to −12 eV, or −17 for Sn 5s, Sn 5p, Bi 6s and Bi 6p. A shell may have gaps between its marks, so its centre is a mean and needn't be a level. Weight in a distant band can pull a mark far out, and the centre too.", "Densities of states are of both spins, and are converged to about 5%, except beside narrow peaks and in dips. Those at the Fermi level are averaged over about 0.1 eV, so beside a steep edge they take in its tail.", "The rest of the states lies in shells that aren't named, such as most elements' outer s, or in no orbital, as between the atoms. Most metals' empty p shells aren't projected on, so their neighbours' counts and shares take in part of that weight.", "These states are calculated without spin–orbit coupling, which would split Bi 6p, Pt 5d and Sn 5p.", "The remaining notes are on the crystal's structure and ground state.", "r²SCAN puts grey tin, the reference for Sn, about 0.1 eV per atom too far below white tin, the metal (against the real difference in Mehl et al., arXiv:2010.07168). So a metal's formation energy can be about 0.1 eV too high for each Sn atom, as our fit to measured intermetallics also finds, with a wide scatter. That changes its energy above the hull only where elemental Sn is a competing phase."], "structure": {"cell": {"a": 9.526}, "sites": [["Pt", "8c", 0.25, 0.25, 0.25], ["Sn", "24g", 0, 0.1547, 0.3345], ["Bi", "2a", 0, 0, 0]], "relaxed_in": "r²SCAN", "starting_structure": "a calculated one from the Alexandria database"}, "values": {"filled_shells": {"Pt 5d": {"electrons_per_atom": 9.0, "centre_eV": -3.74, "lower_mark_eV": -5.4, "upper_mark_eV": -2.2}, "Sn 5s": {"electrons_per_atom": 1.6, "centre_eV": -7.0, "lower_mark_eV": -9.5, "upper_mark_eV": -2.2}, "Sn 5p": {"electrons_per_atom": 2.4, "centre_eV": -3.01, "lower_mark_eV": -7.5, "upper_mark_eV": -0.5}, "Bi 6s": {"electrons_per_atom": 1.9, "centre_eV": -10.99, "lower_mark_eV": -11.8, "upper_mark_eV": -6.1}, "Bi 6p": {"electrons_per_atom": 2.8, "centre_eV": -2.7, "lower_mark_eV": -7.3, "upper_mark_eV": -0.5}}, "states_at_the_fermi_level_per_eV_per_atom": 0.59, "mean_states_per_eV_per_atom_in_ranges_from_the_fermi_level": {"−1.5 to 0 eV": 0.54, "−0.3 to 0 eV": 0.45, "0 to 0.3 eV": 0.57, "0 to 1.5 eV": 0.43}, "shares_at_the_fermi_level_percent": {"Sn 5p": 72, "Sn 5s": 8, "Bi 6p": 8, "Pt 5d": 7, "the rest": 5}, "states_at_the_fermi_level_per_eV_per_atom_of_its_element": {"Pt 5d": 0.16, "Sn 5s": 0.067, "Sn 5p": 0.6, "Bi 6s": 0.041, "Bi 6p": 0.77}}, "ground_state": {"method": "r²SCAN", "program": "our DFT code", "energy_above_hull_meV_per_atom": 89, "magnetic_order": "none"}, "notes_on_the_results": {"notes": ["Within 1.5 eV of the Fermi level the density of states, per eV and atom and averaged over about 0.1 eV, is highest (0.62) at −1.20 eV. Within 1.5 eV of the Fermi level it is lowest (0.11) at the upper end of that range."]}, "run_times": {"this_property": ["Our DFT code, r²SCAN single point with density of states (17 atoms, 6×6×6 k-mesh, 10×10×10 k-mesh for the density of states): 46 s on 16 vCPUs (Intel Xeon)."]}}